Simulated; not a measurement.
{"formula": "Ca2Ni3IrSi4", "space_group": "P-4m2", "property": "Mössbauer parameters", "of": {"nucleus": "193Ir"}, "method": {"name": "r²SCAN", "program": "dft", "known_error": "These runs use's own PAW data, which differ from the ground state's."}, "notes": ["Spin–orbit coupling is left out, which can move the gradients at and beside Ir. In our tests it moved some heavy elements' by next to nothing, and Bi's in Bi₂Se₃ by over half."], "caution": "Some of these results are doubtful; see the notes after them.", "structure": {"cell": {"a": 3.925, "c": 9.883}, "sites": [["Ca", "2g", 0, 0.5, 0.2589], ["Ni", "1a", 0, 0, 0], ["Ni", "2g", 0, 0.5, 0.626], ["Ir", "1b", 0.5, 0.5, 0], ["Si", "1c", 0.5, 0.5, 0.5], ["Si", "1d", 0, 0, 0.5], ["Si", "2g", 0, 0.5, 0.8646]], "relaxed_in": "r²SCAN", "starting_structure": "a calculated one from the Alexandria database"}, "values": {"sites": {"Ir": {"isomer_shift_mm_per_s": 0.59, "quadrupole_splitting_mm_per_s": 0.03}}}, "ground_state": {"method": "r²SCAN", "program": "dft", "energy_above_hull_meV_per_atom": 10, "magnetic_order": "none"}, "notes_on_the_results": {"notes": ["The parameters are for atoms at rest. Velocities are for the γ ray of 73 keV. The splitting has the sign of eQVzz, for the ground level's tabulated quadrupole moment Q of +751 mb (Stone, IAEA, INDC(NDS)-0833, 2021).", "At Ir, a coarser mesh of k-points changes the quadrupole splitting by 0.01 mm/s.", "So its gradient, in 10²¹ V/m², isn't given as a value: Vzz = +0.173 along c and η = 0.", "By Löwdin's projections in the DFT code, Ir's d orbitals hold 8.11 electrons, and dxy + dx²−y² − (dxz + dyz)/2 − dz² is −0.11, with z along the axis of Vzz. These counts move charge from anions to cations, so they compare only between sites with like neighbours, and to about 0.03 electron. A positive imbalance makes Vzz more positive, but uneven p orbitals, which aren't counted, often outweigh it.", "The isomer shift is against Ir metal, from the density at the nucleus by a straight line that is fitted to the measured shifts of 7 sites. So few sites make the known error itself unsure, and five of them are complex ions, which we calculated in salts of our own choice."]}, "run_times": {"this_property": ["r²SCAN single point with electric field gradients (10 atoms, 2,700 k-points): 3.0 min on 4 vCPUs (Intel Xeon).", "r²SCAN single point with electric field gradients on a coarser k-mesh as a check (10 atoms, 1,280 k-points): 88 s on 4 vCPUs (Intel Xeon).", "r²SCAN single point (10 atoms, 588 k-points): 42 s on 4 vCPUs (AMD EPYC).", "Together these used 21 vCPU-minutes."]}}